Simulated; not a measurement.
{"material": "Hg₀.₅Zn₀.₅S₀.₀₆₂₅Se₀.₉₃₇₅/GaP₀.₃₇₅Sb₀.₆₂₅ on In₀.₈₇₅Al₀.₁₂₅P(110)", "family": "junctions between semiconductors of different families", "design": {"substrate": "In0.875Al0.125P", "face": "110", "first": "Hg0.5Zn0.5S0.0625Se0.9375", "second": "GaP0.375Sb0.625"}, "junction": "Hg₀.₅Zn₀.₅S₀.₀₆₂₅Se₀.₉₃₇₅/GaP₀.₃₇₅Sb₀.₆₂₅ on In₀.₈₇₅Al₀.₁₂₅P(110)", "substrate": "In0.875Al0.125P", "face": "110", "method": "VASP. Each layer is strained to the substrate's lattice and relaxed in r²SCAN+rVV10. Its band edges are HSE06's, plus the shift that spin–orbit coupling gives the valence edge in r²SCAN. A superlattice of the two, relaxed in r²SCAN, lines them up. An alloy's conduction edge is the centre of its lowest unfolded valley. Its valence edge comes from the centre of its cell's three top levels, split again by the standard three-band formula, with its parents' calculated splitting under this strain and the cell's own strength of spin–orbit coupling.", "check_against_measurements": {"summary": "Against 14 measured junctions between families, the barrier for holes missed by 0.38 eV on average and by up to 0.75. Ten have germanium or its tin alloy as one side, six of them from one laboratory, and all ten steps came out too large in size. Only two join a III–V to a II–VI, and both came out about 0.2 eV too small. The other two, with silicon and copper chloride, came out 0.6 eV too small, and silicon-rich layers were left out of these rules after that was seen. Ten were measured on (001), where the offset depends on the interface's make-up, and all were calculated on (110). Barriers for electrons missed by 0.34 on average, their changes were no better than predicting none, and the gaps weren't scored.", "properties": {"barrier for holes": {"bar": "missed, with values 0.38 eV off on average against a bar of 0.34, though its error in a change is 0.17 where predicting no change has 0.49", "least_change_taken_as_resolved": "0.65 eV"}}, "failed": {"barrier for electrons": "an error in a change of 0.34 eV, against a bar of 0.17 and 0.33 for predicting no change"}}, "limits": "The atoms are at rest and the interfaces abrupt. Each layer is taken as coherent and uniform, whether or not it could be grown so. This method's gaps are mostly too small, by up to about 0.3 eV in cubic III–V compounds, 0.5 in cubic II–VI ones and 0.9 in ZnO, so it can close a narrow gap that is really open. Real interfaces between families mix and dope each other, which is left out. Against the centre of the top levels in cells of 256 atoms, in r²SCAN without spin–orbit coupling, an alloy's valence edge was mostly within 0.04 eV, but up to 0.12 too low in alloys of very unlike anions, whose highest, partly localised level lay up to 0.18 above it. The small cell also mixes the valleys, so the conduction edge can lie 0.3 eV above the cell's lowest level, and is then uncertain by about 0.1.", "definition": "A barrier is the step in energy that a carrier meets in passing from the first layer into the second, as the mean of the superlattice's two interfaces. For electrons it is the second layer's conduction edge less the first's, and for holes the first layer's valence edge less the second's.", "barriers_eV": {"HSE06": {"electrons": 0.98, "holes": -0.722}, "HSE06 with spin–orbit coupling": {"electrons": 0.98, "holes": -0.804}}, "alignment_as_calculated": "of type II, with electrons in the first layer and holes in the second, whose edges lie 0.07 eV apart (within the method's error of touching)", "first_layer": {"material": "Hg0.5Zn0.5S0.0625Se0.9375", "cell": "one special quasirandom structure of 32 atoms", "unstrained_a_by_Vegards_law_A": 5.888, "mean_strain_in_plane_percent": -0.95, "strain_along_growth_axis_percent": 0.59, "mean_tensile_stress_in_plane_GPa": -0.8, "mean_bond_lengths_A": {"Hg–S": 2.579, "Hg–Se": 2.648, "Zn–S": 2.333, "Zn–Se": 2.452}, "band_gap_eV": {"HSE06": 0.956, "HSE06 with spin–orbit coupling": 0.873}, "HSE06_valleys_above_conduction_edge_eV": {"Γ": [0.0], "L": [1.66, 1.67, 1.53, 1.53], "X": [2.62, 2.63, 2.49], "Δ": [2.7, 2.7, 2.5]}, "splitting_of_top_two_valence_bands_from_its_parents_under_this_strain_eV": 0.051, "small_cells_own_highest_level_above_the_valence_edge_eV": 0.022, "structure_before_relaxing": {"cell_A": [[8.248, 0.0, 0.0], [0.0, 11.664, 0.0], [0.0, 0.0, 8.375]], "symbols": ["Hg", "S", "Zn", "Se", "Zn", "Se", "Hg", "Se", "Hg", "Se", "Zn", "Se", "Hg", "Se", "Zn", "Se", "Zn", "Se", "Hg", "Se", "Zn", "Se", "Hg", "Se", "Hg", "Se", "Zn", "Se", "Zn", "Se", "Hg", "Se"], "positions_A": [[0.0, 0.0, 1.047], [0.0, 1.458, 3.141], [2.062, 2.916, 3.141], [2.062, 4.374, 1.047], [0.0, 0.0, 5.234], [0.0, 1.458, 7.328], [2.062, 2.916, 7.328], [2.062, 4.374, 5.234], [0.0, 5.832, 1.047], [0.0, 7.29, 3.141], [2.062, 8.748, 3.141], [2.062, 10.206, 1.047], [0.0, 5.832, 5.234], [0.0, 7.29, 7.328], [2.062, 8.748, 7.328], [2.062, 10.206, 5.234], [4.124, 0.0, 1.047], [4.124, 1.458, 3.141], [6.186, 2.916, 3.141], [6.186, 4.374, 1.047], [4.124, 0.0, 5.234], [4.124, 1.458, 7.328], [6.186, 2.916, 7.328], [6.186, 4.374, 5.234], [4.124, 5.832, 1.047], [4.124, 7.29, 3.141], [6.186, 8.748, 3.141], [6.186, 10.206, 1.047], [4.124, 5.832, 5.234], [4.124, 7.29, 7.328], [6.186, 8.748, 7.328], [6.186, 10.206, 5.234]]}, "structure_after_relaxing": {"cell_A": [[8.248, 0.0, 0.0], [0.0, 11.664, 0.0], [0.0, 0.0, 8.376]], "symbols": ["Hg", "S", "Zn", "Se", "Zn", "Se", "Hg", "Se", "Hg", "Se", "Zn", "Se", "Hg", "Se", "Zn", "Se", "Zn", "Se", "Hg", "Se", "Zn", "Se", "Hg", "Se", "Hg", "Se", "Zn", "Se", "Zn", "Se", "Hg", "Se"], "positions_A": [[0.075, -0.014, 1.146], [0.133, 1.425, 3.293], [2.027, 2.777, 3.182], [2.057, 4.194, 1.195], [0.062, -0.002, 5.141], [-0.0, 1.292, 7.205], [2.103, 2.906, 7.272], [2.203, 4.346, 5.065], [0.056, 5.916, 1.107], [-0.004, 7.579, 3.153], [2.093, 8.835, 3.181], [2.199, 10.063, 1.046], [0.064, 5.887, 5.197], [0.108, 7.441, 7.333], [2.089, 8.832, 7.274], [2.057, 10.211, 5.223], [4.089, -0.064, 1.097], [3.979, 1.294, 3.147], [6.186, 2.762, 3.18], [6.189, 4.343, 1.061], [4.086, -0.065, 5.199], [4.103, 1.148, 7.334], [6.117, 2.852, 7.27], [6.074, 4.49, 5.206], [4.076, 5.935, 1.121], [4.121, 7.444, 3.292], [6.146, 8.836, 3.181], [6.082, 10.218, 1.178], [4.096, 5.896, 5.189], [3.982, 7.283, 7.205], [6.121, 8.868, 7.263], [6.204, 10.366, 5.078]]}}, "second_layer": {"material": "GaP0.375Sb0.625", "cell": "one special quasirandom structure of 32 atoms", "unstrained_a_by_Vegards_law_A": 5.856, "mean_strain_in_plane_percent": -0.41, "strain_along_growth_axis_percent": 0.26, "mean_tensile_stress_in_plane_GPa": -0.5, "mean_bond_lengths_A": {"Ga–P": 2.407, "Ga–Sb": 2.613}, "band_gap_eV": {"HSE06": 1.215, "HSE06 with spin–orbit coupling": 1.049}, "HSE06_valleys_above_conduction_edge_eV": {"Γ": [0.0], "L": [0.09, 0.12, 0.03, 0.03], "Δ": [0.29, 0.29, 0.12], "X": [0.4, 0.4, 0.16]}, "splitting_of_top_two_valence_bands_from_its_parents_under_this_strain_eV": 0.033, "small_cells_own_highest_level_above_the_valence_edge_eV": 0.07, "structure_before_relaxing": {"cell_A": [[8.248, 0.0, 0.0], [0.0, 11.664, 0.0], [0.0, 0.0, 8.302]], "symbols": ["Ga", "P", "Ga", "P", "Ga", "Sb", "Ga", "P", "Ga", "Sb", "Ga", "Sb", "Ga", "Sb", "Ga", "P", "Ga", "P", "Ga", "Sb", "Ga", "Sb", "Ga", "P", "Ga", "Sb", "Ga", "Sb", "Ga", "Sb", "Ga", "Sb"], "positions_A": [[0.0, 0.0, 1.038], [0.0, 1.458, 3.113], [2.062, 2.916, 3.113], [2.062, 4.374, 1.038], [0.0, 0.0, 5.189], [0.0, 1.458, 7.264], [2.062, 2.916, 7.264], [2.062, 4.374, 5.189], [0.0, 5.832, 1.038], [0.0, 7.29, 3.113], [2.062, 8.748, 3.113], [2.062, 10.206, 1.038], [0.0, 5.832, 5.189], [0.0, 7.29, 7.264], [2.062, 8.748, 7.264], [2.062, 10.206, 5.189], [4.124, 0.0, 1.038], [4.124, 1.458, 3.113], [6.186, 2.916, 3.113], [6.186, 4.374, 1.038], [4.124, 0.0, 5.189], [4.124, 1.458, 7.264], [6.186, 2.916, 7.264], [6.186, 4.374, 5.189], [4.124, 5.832, 1.038], [4.124, 7.29, 3.113], [6.186, 8.748, 3.113], [6.186, 10.206, 1.038], [4.124, 5.832, 5.189], [4.124, 7.29, 7.264], [6.186, 8.748, 7.264], [6.186, 10.206, 5.189]]}, "structure_after_relaxing": {"cell_A": [[8.248, 0.0, 0.0], [0.0, 11.664, 0.0], [0.0, 0.0, 8.303]], "symbols": ["Ga", "P", "Ga", "P", "Ga", "Sb", "Ga", "P", "Ga", "Sb", "Ga", "Sb", "Ga", "Sb", "Ga", "P", "Ga", "P", "Ga", "Sb", "Ga", "Sb", "Ga", "P", "Ga", "Sb", "Ga", "Sb", "Ga", "Sb", "Ga", "Sb"], "positions_A": [[0.006, 0.198, 1.212], [0.039, 1.54, 3.177], [2.062, 2.912, 3.14], [2.062, 4.281, 1.079], [0.147, 0.05, 5.049], [0.041, 1.51, 7.237], [2.062, 3.119, 7.268], [2.062, 4.287, 5.163], [0.18, 5.713, 1.048], [0.061, 7.207, 3.155], [2.062, 8.848, 3.277], [2.062, 10.276, 1.075], [0.006, 5.566, 5.161], [0.054, 7.22, 7.211], [2.062, 8.914, 7.08], [2.062, 10.304, 5.127], [4.118, 0.198, 1.212], [4.084, 1.54, 3.177], [6.186, 2.798, 3.251], [6.186, 4.312, 1.058], [3.976, 0.05, 5.048], [4.082, 1.509, 7.237], [6.186, 2.992, 7.091], [6.186, 4.287, 5.13], [3.944, 5.713, 1.048], [4.063, 7.207, 3.155], [6.186, 8.661, 3.113], [6.186, 10.281, 1.096], [4.118, 5.566, 5.161], [4.07, 7.22, 7.211], [6.186, 8.75, 7.27], [6.186, 10.267, 5.14]]}}, "superlattice_before_relaxing": {"cell_A": [[8.248, 0.0, 0.0], [0.0, 11.664, 0.0], [0.0, 0.0, 33.358]], "symbols": ["Hg", "S", "Zn", "Se", "Zn", "Se", "Hg", "Se", "Hg", "Se", "Zn", "Se", "Hg", "Se", "Zn", "Se", "Zn", "Se", "Hg", "Se", "Zn", "Se", "Hg", "Se", "Hg", "Se", "Zn", "Se", "Zn", "Se", "Hg", "Se", "Hg", "S", "Zn", "Se", "Zn", "Se", "Hg", "Se", "Hg", "Se", "Zn", "Se", "Hg", "Se", "Zn", "Se", "Zn", "Se", "Hg", "Se", "Zn", "Se", "Hg", "Se", "Hg", "Se", "Zn", "Se", "Zn", "Se", "Hg", "Se", "Ga", "P", "Ga", "P", "Ga", "Sb", "Ga", "P", "Ga", "Sb", "Ga", "Sb", "Ga", "Sb", "Ga", "P", "Ga", "P", "Ga", "Sb", "Ga", "Sb", "Ga", "P", "Ga", "Sb", "Ga", "Sb", "Ga", "Sb", "Ga", "Sb", "Ga", "P", "Ga", "P", "Ga", "Sb", "Ga", "P", "Ga", "Sb", "Ga", "Sb", "Ga", "Sb", "Ga", "P", "Ga", "P", "Ga", "Sb", "Ga", "Sb", "Ga", "P", "Ga", "Sb", "Ga", "Sb", "Ga", "Sb", "Ga", "Sb"], "positions_A": [[0.075, 11.65, 1.146], [0.133, 1.425, 3.293], [2.027, 2.777, 3.182], [2.057, 4.194, 1.195], [0.062, 11.662, 5.141], [8.248, 1.292, 7.205], [2.103, 2.906, 7.272], [2.203, 4.346, 5.065], [0.056, 5.916, 1.107], [8.244, 7.579, 3.153], [2.093, 8.835, 3.181], [2.199, 10.063, 1.046], [0.064, 5.887, 5.197], [0.108, 7.441, 7.333], [2.089, 8.832, 7.274], [2.057, 10.211, 5.223], [4.089, 11.6, 1.097], [3.979, 1.294, 3.147], [6.186, 2.762, 3.18], [6.189, 4.343, 1.061], [4.086, 11.599, 5.199], [4.103, 1.148, 7.334], [6.117, 2.852, 7.27], [6.074, 4.49, 5.206], [4.076, 5.935, 1.121], [4.121, 7.444, 3.292], [6.146, 8.836, 3.181], [6.082, 10.218, 1.178], [4.096, 5.896, 5.189], [3.982, 7.283, 7.205], [6.121, 8.868, 7.263], [6.204, 10.366, 5.078], [0.075, 11.65, 9.521], [0.133, 1.425, 11.669], [2.027, 2.777, 11.558], [2.057, 4.194, 9.571], [0.062, 11.662, 13.517], [8.248, 1.292, 15.58], [2.103, 2.906, 15.647], [2.203, 4.346, 13.441], [0.056, 5.916, 9.483], [8.244, 7.579, 11.528], [2.093, 8.835, 11.556], [2.199, 10.063, 9.422], [0.064, 5.887, 13.572], [0.108, 7.441, 15.709], [2.089, 8.832, 15.65], [2.057, 10.211, 13.599], [4.089, 11.6, 9.472], [3.979, 1.294, 11.523], [6.186, 2.762, 11.555], [6.189, 4.343, 9.437], [4.086, 11.599, 13.575], [4.103, 1.148, 15.709], [6.117, 2.852, 15.646], [6.074, 4.49, 13.581], [4.076, 5.935, 9.497], [4.121, 7.444, 11.668], [6.146, 8.836, 11.556], [6.082, 10.218, 9.554], [4.096, 5.896, 13.565], [3.982, 7.283, 15.581], [6.121, 8.868, 15.639], [6.204, 10.366, 13.454], [0.006, 0.198, 17.963], [0.039, 1.54, 19.928], [2.062, 2.912, 19.891], [2.062, 4.281, 17.831], [0.147, 0.05, 21.8], [0.041, 1.51, 23.988], [2.062, 3.119, 24.02], [2.062, 4.287, 21.915], [0.18, 5.713, 17.8], [0.061, 7.207, 19.907], [2.062, 8.848, 20.029], [2.062, 10.276, 17.826], [0.006, 5.566, 21.913], [0.054, 7.22, 23.962], [2.062, 8.914, 23.831], [2.062, 10.304, 21.878], [4.118, 0.198, 17.963], [4.084, 1.54, 19.928], [6.186, 2.798, 20.002], [6.186, 4.312, 17.809], [3.976, 0.05, 21.8], [4.082, 1.509, 23.988], [6.186, 2.992, 23.842], [6.186, 4.287, 21.882], [3.944, 5.713, 17.8], [4.063, 7.207, 19.907], [6.186, 8.661, 19.865], [6.186, 10.281, 17.848], [4.118, 5.566, 21.913], [4.07, 7.22, 23.962], [6.186, 8.75, 24.022], [6.186, 10.267, 21.891], [0.006, 0.198, 26.267], [0.039, 1.54, 28.232], [2.062, 2.912, 28.195], [2.062, 4.281, 26.134], [0.147, 0.05, 30.103], [0.041, 1.51, 32.292], [2.062, 3.119, 32.323], [2.062, 4.287, 30.218], [0.18, 5.713, 26.103], [0.061, 7.207, 28.21], [2.062, 8.848, 28.332], [2.062, 10.276, 26.13], [0.006, 5.566, 30.216], [0.054, 7.22, 32.266], [2.062, 8.914, 32.135], [2.062, 10.304, 30.182], [4.118, 0.198, 26.267], [4.084, 1.54, 28.232], [6.186, 2.798, 28.306], [6.186, 4.312, 26.113], [3.976, 0.05, 30.103], [4.082, 1.509, 32.292], [6.186, 2.992, 32.146], [6.186, 4.287, 30.185], [3.944, 5.713, 26.103], [4.063, 7.207, 28.21], [6.186, 8.661, 28.168], [6.186, 10.281, 26.151], [4.118, 5.566, 30.216], [4.07, 7.22, 32.266], [6.186, 8.75, 32.325], [6.186, 10.267, 30.195]]}, "superlattice_after_relaxing": {"cell_A": [[8.248, 0.0, 0.0], [0.0, 11.664, 0.0], [0.0, 0.0, 33.358]], "symbols": ["Hg", "S", "Zn", "Se", "Zn", "Se", "Hg", "Se", "Hg", "Se", "Zn", "Se", "Hg", "Se", "Zn", "Se", "Zn", "Se", "Hg", "Se", "Zn", "Se", "Hg", "Se", "Hg", "Se", "Zn", "Se", "Zn", "Se", "Hg", "Se", "Hg", "S", "Zn", "Se", "Zn", "Se", "Hg", "Se", "Hg", "Se", "Zn", "Se", "Hg", "Se", "Zn", "Se", "Zn", "Se", "Hg", "Se", "Zn", "Se", "Hg", "Se", "Hg", "Se", "Zn", "Se", "Zn", "Se", "Hg", "Se", "Ga", "P", "Ga", "P", "Ga", "Sb", "Ga", "P", "Ga", "Sb", "Ga", "Sb", "Ga", "Sb", "Ga", "P", "Ga", "P", "Ga", "Sb", "Ga", "Sb", "Ga", "P", "Ga", "Sb", "Ga", "Sb", "Ga", "Sb", "Ga", "Sb", "Ga", "P", "Ga", "P", "Ga", "Sb", "Ga", "P", "Ga", "Sb", "Ga", "Sb", "Ga", "Sb", "Ga", "P", "Ga", "P", "Ga", "Sb", "Ga", "Sb", "Ga", "P", "Ga", "Sb", "Ga", "Sb", "Ga", "Sb", "Ga", "Sb"], "positions_A": [[0.041, 11.755, 1.015], [0.137, 1.278, 3.333], [2.031, 2.612, 3.146], [2.059, 4.096, 1.155], [0.074, 11.519, 5.184], [8.248, 1.156, 7.238], [2.096, 2.777, 7.266], [2.209, 4.194, 5.038], [0.094, 5.908, 1.014], [8.247, 7.415, 3.197], [2.085, 8.672, 3.176], [2.146, 10.024, 1.047], [0.066, 5.719, 5.25], [0.111, 7.276, 7.37], [2.092, 8.662, 7.272], [2.061, 10.06, 5.226], [4.088, 11.528, 1.084], [3.991, 1.139, 3.188], [6.198, 2.603, 3.066], [6.186, 4.258, 0.975], [4.091, 11.441, 5.245], [4.106, 1.019, 7.353], [6.117, 2.725, 7.19], [6.07, 4.337, 5.118], [4.036, 5.935, 1.087], [4.122, 7.313, 3.351], [6.159, 8.677, 3.171], [6.102, 10.093, 1.143], [4.093, 5.749, 5.227], [3.989, 7.118, 7.248], [6.127, 8.706, 7.237], [6.214, 10.223, 5.065], [0.073, 11.51, 9.559], [0.139, 1.26, 11.726], [2.033, 2.612, 11.6], [2.071, 4.031, 9.601], [0.073, 11.503, 13.591], [8.299, 1.273, 15.623], [2.077, 3.055, 15.938], [2.206, 4.169, 13.487], [0.07, 5.755, 9.539], [8.246, 7.446, 11.561], [2.097, 8.699, 11.549], [2.194, 9.917, 9.414], [0.058, 5.68, 13.539], [0.111, 7.203, 15.754], [2.08, 8.681, 15.689], [2.064, 10.042, 13.618], [4.091, 11.441, 9.472], [3.975, 1.115, 11.542], [6.181, 2.575, 11.506], [6.206, 4.176, 9.403], [4.096, 11.438, 13.616], [4.063, 1.221, 15.639], [6.153, 2.875, 15.765], [6.066, 4.318, 13.519], [4.1, 5.767, 9.555], [4.125, 7.314, 11.699], [6.149, 8.715, 11.556], [6.086, 10.065, 9.538], [4.089, 5.716, 13.554], [3.998, 7.101, 15.62], [6.127, 8.83, 15.803], [6.215, 10.202, 13.486], [0.066, 0.264, 17.879], [0.053, 1.67, 19.847], [2.06, 3.06, 19.952], [2.065, 4.447, 17.955], [0.144, 0.192, 21.74], [0.038, 1.642, 23.942], [2.062, 3.245, 24.029], [2.061, 4.429, 21.946], [0.173, 5.849, 17.777], [0.068, 7.36, 19.883], [2.058, 9.017, 20.043], [2.069, 10.29, 17.778], [-0.002, 5.697, 21.885], [0.046, 7.365, 23.93], [2.06, 9.054, 23.835], [2.06, 10.452, 21.891], [4.064, 0.261, 17.915], [4.07, 1.678, 19.865], [6.186, 2.923, 20.033], [6.193, 4.467, 17.907], [3.975, 0.194, 21.756], [4.081, 1.635, 23.965], [6.18, 3.128, 23.872], [6.183, 4.409, 21.908], [3.962, 5.838, 17.737], [4.053, 7.366, 19.841], [6.187, 8.8, 19.909], [6.187, 10.457, 17.93], [4.121, 5.701, 21.852], [4.071, 7.361, 23.912], [6.18, 8.895, 24.051], [6.182, 10.414, 21.921], [0.004, 0.327, 26.219], [0.037, 1.682, 28.17], [2.06, 3.056, 28.176], [2.059, 4.423, 26.122], [0.132, 0.184, 30.019], [0.009, 1.628, 32.181], [2.112, 3.092, 32.241], [2.071, 4.4, 30.224], [0.179, 5.855, 26.066], [0.069, 7.314, 28.195], [2.057, 8.978, 28.367], [2.056, 10.397, 26.147], [-0.003, 5.677, 30.213], [0.017, 7.426, 32.175], [2.07, 9.019, 32.116], [2.066, 10.47, 30.196], [4.112, 0.32, 26.248], [4.079, 1.686, 28.197], [6.181, 2.933, 28.312], [6.183, 4.46, 26.129], [3.982, 0.223, 30.074], [4.103, 1.469, 32.368], [6.123, 3.073, 32.196], [6.171, 4.393, 30.23], [3.94, 5.855, 26.057], [4.053, 7.332, 28.178], [6.189, 8.765, 28.214], [6.185, 10.403, 26.194], [4.121, 5.685, 30.18], [4.086, 7.378, 32.185], [6.157, 8.917, 32.345], [6.172, 10.426, 30.205]]}, "run_times": ["r²SCAN+rVV10 relaxation of a strained layer in VASP, 2 runs (32 atoms): 2,014 to 2,240 s each on 16 vCPUs (AMD EPYC, Intel Xeon).", "r²SCAN and HSE06 levels of a strained layer in VASP, 2 runs (32 atoms): 2,042 to 2,588 s each on 16 vCPUs (AMD EPYC, Intel Xeon).", "r²SCAN levels of a strained layer, without and with spin–orbit coupling, in VASP, 2 runs (32 atoms): 744 to 837 s each on 16 vCPUs (AMD EPYC).", "r²SCAN relaxation of the superlattice in VASP (128 atoms): 4,658 s on 60 vCPUs (AMD EPYC)."]}